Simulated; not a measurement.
{"formula": "Ba4S3", "space_group": "R-3m", "property": "relaxed structure and formation energy", "method": {"name": "r²SCAN+rVV10", "program": "dft", "known_error": "On layered crystals in our tests, it missed measured formation enthalpies by 0.08 eV per atom and volumes by 1.9% on average. Its competing phases and elements may have used one too. Put on one zero, their energies agreed within 0.13 meV per atom in nine of ten, but about one magnetic run in fifty ended in another state."}, "notes": ["A learned potential took the relaxation's first steps, and DFT finished it. No distortion of lower symmetry was looked for, except any that an order of spins or orbitals brings, so the crystal may be unstable against one.", "The hull is built from a list of measured and predicted phases of these elements, in the same method. Most of those were relaxed by a learned potential and then loosely by DFT, which in a few left the potential's cell as it was.", "The states at the Fermi level are averaged over about 0.1 eV.", "A label such as Ba1 counts that element's sites, in the structure's order.", "The formation energy is relative to bcc Ba and orthorhombic S₈.", "Our list of phases has no other structure of this formula, so none was compared.", "r²SCAN+rVV10 can give a metal moments that are too large, or that the real one lacks, and can choose the wrong order."], "caution": "Some of these results are doubtful; see the notes after them.", "values": {"formation_energy_eV_per_atom": -2.065, "energy_above_hull_meV_per_atom": 34, "cohesive_energy_eV_per_atom": 4.66, "band_gap_eV": 0.0, "states_at_fermi_level_per_eV_per_atom": 0.29, "unenhanced_sommerfeld_coefficient_mJ_per_K2_per_mol_of_atoms": 0.67, "density_g_per_cm3": 4.05, "volume_Å3_per_atom": 37.77, "magnetic_order": "ferromagnetic", "kind_of_order_is_decided_in_this_method": false, "net_moment_μB_per_formula_unit": 0.36, "dimensions_of_bonding": 2, "is_polar": false, "nearest_neighbours_Å": {"Ba–S": 3.13}, "neighbours": {"Ba1": "3 S at 3.13 Å [BaS₃, with angles of 92°]", "Ba2": "6 S (3 at 3.17 and 3 at 3.23 Å) [BaS₆ octahedron]", "S1": "6 Ba at 3.17 Å", "S2": "6 Ba (3 at 3.13 and 3 at 3.23 Å)"}, "lowest_mixture_of_other_formulas": [{"formula": "BaS", "space_group": "Fm-3m", "share_of_atoms": 0.857, "formation_energy_eV_per_atom": -2.448, "structure_is_from": "the Materials Project"}, {"formula": "Ba", "share_of_atoms": 0.143}], "energy_above_that_mixture_meV_per_atom": 34}, "structure": {"cell": {"a": 4.51, "c": 45.021}, "sites": [["Ba", "6c", 0, 0, 0.1214], ["Ba", "6c", 0, 0, 0.3736], ["S", "3a", 0, 0, 0], ["S", "6c", 0, 0, 0.2506]], "relaxed_in": "r²SCAN+rVV10", "before_relaxation": {"source": "a calculated one from the Alexandria database", "space_group": "R-3m", "cell": {"a": 4.558, "c": 45.286}, "sites": [["Ba", "6c", 0, 0, 0.1214], ["Ba", "6c", 0, 0, 0.3736], ["S", "3a", 0, 0, 0], ["S", "6c", 0, 0, 0.2501]]}}, "notes_on_the_results": {"notes": ["Through its 3 S, Ba1 shares edges with 3 Ba, and corners with 9 Ba (Ba–S–Ba 92 to 177°). Through its 6 S, Ba2 shares edges with 12 Ba, and corners with 6 Ba (Ba–S–Ba 177 to 180°).", "The strongest bonds, judged by their lengths, form layers, and the shortest contact between those is Ba–Ba at 4.84 Å.", "The relaxed crystal is itself among the listed phases, one from Alexandria.", "The magnetic order is undecided, since no order with opposed spins was tried.", "It has no gap, as the valence and conduction bands overlap, by at least 0.69 eV."]}, "run_times": {"relaxation_and_ground_state": ["The learned potential PET-MAD, first guess at the structure, which DFT may not use (7 atoms): 12 s on 4 vCPUs (AMD EPYC).", "r²SCAN+rVV10 single point, 4 runs (7 atoms): from 7 s (128 k-points, light settings) to 15 s (128 k-points, spin-polarised, light settings) on 4 vCPUs (AMD EPYC), summing to 48 s.", "r²SCAN+rVV10 relaxation, 4 runs (7 atoms): from 9 s (128 k-points, 6 steps) to 21 s (432 k-points, spin-polarised, 4 steps) on 16 vCPUs (AMD EPYC), summing to 51 s.", "r²SCAN+rVV10 single point with band energies, 3 runs (7 atoms, 432 k-points, spin-polarised): from 15 s (bands at 31 k-points) to 22 s (bands at 104 k-points) on 16 vCPUs (AMD EPYC), summing to 53 s.", "Together these used 32 vCPU-minutes."]}}